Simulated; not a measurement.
{"material": "amorphous B₅₈Si₃₆C₆ at 2.074 g/cm³", "nominal_atomic_percent": {"B": 58.0, "C": 6.0, "Si": 36.0}, "how_its_cells_were_made": "Learned potentials (NEPs) cooled 6 melts of about 100 atoms (starting temperature 2200 to 2500 K) at 5.2 to 22 K/ps, at the stated density. Of several coolings of each, the amorphous one of lowest energy was annealed by the learned potential PET-MAD. The amorphous ones were 6 from NEP89. VASP, in r²SCAN+rVV10 without spin, then relaxed each glass's atoms at 0 K. Springs hindered gas molecules from forming while it was hot. The density is an input. So fast a quench leaves far more dangling bonds than a real film has, and the composition may really crystallise or unmix.", "cell": "Number 3 of 6. One cell's values scatter about the glass's.", "atoms_in_the_cell": {"B": 58, "C": 6, "Si": 36}, "structure": {"method": "A learned potential's quench, last relaxed in r²SCAN+rVV10 by our DFT code.", "cubic_cell_side_angstrom": 11.104, "positions_angstrom": {"B": [[1.07, 4.16, 5.44], [5.87, 1.3, 3.39], [4.78, 10.25, 5.01], [4.01, 7.16, 10.49], [1.09, 1.97, 2.0], [2.91, 7.93, 0.66], [0.83, 3.29, 3.16], [10.23, 7.17, 8.87], [0.24, 1.59, 0.55], [8.35, 0.07, 8.42], [0.04, 0.44, 10.47], [5.8, 0.24, 6.04], [10.32, 2.47, 3.19], [10.1, 8.92, 8.66], [8.03, 6.78, 5.72], [3.74, 7.77, 8.99], [9.2, 1.24, 3.14], [5.15, 6.69, 9.2], [4.72, 0.95, 4.75], [0.39, 4.81, 2.16], [2.22, 9.31, 10.71], [0.91, 6.35, 1.54], [10.77, 8.01, 7.45], [10.92, 8.93, 4.21], [9.79, 6.07, 4.74], [0.84, 10.14, 0.08], [7.63, 0.75, 3.75], [9.46, 5.44, 6.41], [3.55, 9.6, 0.65], [6.45, 1.51, 5.01], [8.15, 10.79, 6.82], [10.4, 4.24, 3.37], [10.81, 10.3, 9.45], [7.47, 10.06, 3.99], [4.84, 10.96, 3.34], [5.23, 9.93, 9.14], [10.57, 6.91, 1.01], [10.62, 6.34, 7.32], [2.46, 9.0, 8.99], [5.79, 9.49, 3.71], [9.65, 0.54, 9.56], [7.47, 0.08, 5.38], [9.2, 3.53, 2.36], [5.56, 8.18, 8.36], [5.12, 9.74, 10.94], [10.45, 4.46, 5.11], [9.02, 9.99, 9.5], [4.71, 8.26, 0.74], [3.92, 9.37, 8.16], [5.26, 8.24, 10.1], [2.3, 7.67, 10.1], [6.42, 9.73, 5.39], [6.49, 10.84, 2.74], [1.7, 3.77, 1.68], [1.13, 10.72, 2.86], [3.6, 10.32, 9.96], [9.75, 1.13, 0.06], [8.69, 9.54, 7.83]], "C": [[0.41, 10.04, 1.6], [1.89, 3.34, 4.4], [0.75, 10.09, 4.25], [1.98, 0.92, 2.79], [2.13, 7.28, 1.94], [8.54, 6.94, 4.21]], "Si": [[0.16, 7.35, 5.46], [9.8, 10.92, 1.7], [3.63, 1.16, 10.82], [5.43, 2.95, 2.26], [6.62, 2.7, 9.14], [7.35, 4.17, 2.87], [6.51, 5.19, 8.79], [9.89, 4.1, 9.67], [7.13, 3.38, 5.1], [1.41, 5.41, 6.99], [8.42, 9.57, 0.27], [0.61, 6.59, 10.22], [1.94, 2.86, 11.02], [3.45, 0.05, 1.91], [1.53, 10.79, 5.76], [3.33, 6.6, 3.3], [9.62, 2.98, 0.55], [6.53, 10.82, 0.73], [3.43, 9.34, 6.16], [8.99, 8.72, 4.0], [0.89, 9.62, 7.82], [7.11, 8.41, 6.85], [1.09, 4.44, 9.36], [8.61, 6.08, 9.64], [7.41, 6.49, 2.71], [5.38, 7.76, 2.65], [2.55, 7.14, 5.59], [8.61, 7.15, 0.71], [3.22, 4.15, 3.03], [2.65, 1.57, 4.52], [7.28, 5.15, 6.59], [6.18, 0.41, 8.12], [0.47, 8.29, 2.3], [8.89, 2.32, 8.49], [9.09, 3.39, 6.33], [5.81, 1.93, 0.12]]}}, "density": {"method": "It's an input.", "g_per_cm3": 2.07}, "pressure": {"method": "The static pressure at that density, in r²SCAN+rVV10 by our DFT code.", "known_error": "It was within 1.5 GPa of VASP's in 19 films. It depends on the quench, and isn't a prediction of a deposited film's stress.", "gpa": -4.7}, "thermal_conductivity": {"method": "Calculated by the harmonic theory of Allen and Feldman, in r²SCAN+rVV10 without spin, by our plane-wave PAW DFT code. That relaxed the cell's atoms again at its volume, to 0.003 eV/Å, and found its force constants by perturbation theory, at 500 eV and the k-point (¼, ¼, ¼). They were interpolated to 4×4×4 wavevectors. The long-ranged forces of the Born charges are left out in this cell, where the filled and empty levels at that k-point, which may be a defect's, lie within 0.5 eV, and the levels there are smeared by 0.05 eV. A mode's diffusivity sums its couplings to the others by the heat flux, and we gave that sum's delta function a Gaussian's standard deviation of 1.5 meV, which is four spacings of the lower half of the modes. The modes have Bose–Einstein statistics, and the structure is frozen at every temperature. Anharmonicity, the long free paths of sound waves, any electrons' heat and a film's interfaces are left out.", "known_error": "It failed its check, and can read far too low. For 17 films of silicon nitride, silicon and carbon at room temperature, it gave a median 0.7 of the measured value, and 0.4 to 1.0 for eight in ten. It told them apart no better than one constant does. Hydrogenated silicon came out at a third of the measured value, and a bulk diamond-like carbon at under a tenth. Three carbon films read 0.8 to 1.5 at room temperature, and 0.4 to 0.9 at 100 K.", "cautions": ["Some of these results are doubtful; see the notes after them."], "at_300_k_w_per_m_k": 0.753, "along_x_y_and_z_at_300_k_w_per_m_k": [0.694, 0.766, 0.799], "by_temperature_w_per_m_k": {"100 K": 0.369, "150 K": 0.533, "200 K": 0.638, "250 K": 0.707, "300 K": 0.753, "400 K": 0.808, "500 K": 0.837, "600 K": 0.855}, "notes_on_the_results": {"cautions": ["In this cell, halving or doubling the Gaussian changes the value at 100 K by 15%."]}}, "notes_on_the_results": {"remarks": ["The cells that count have small voids, as 2% of their volume lies over 2.5 Å from any atom."]}, "run_times": ["r²SCAN+rVV10 relaxation, perturbation theory and Allen–Feldman sums in our DFT code (100 atoms): 452 s on 16 vCPUs (Intel Xeon)."]}